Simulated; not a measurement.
{"material": "amorphous SiO₂/largely crystalline HfO₂ with an oxide layer of 50% La and 50% Sm", "family": "dipole layers between amorphous silica and largely crystalline hafnia", "design": {"dopant": "La", "codopant": "Sm", "share": 50}, "added_cations_1e14_per_cm2": {"La": 3.63, "Sm": 3.63}, "method": "Learned potentials made this structure. NEP89 quenched the two films, and PET-MAD relaxed them, and then, with every mass set to 25 u, melted the middle of the stack at 5000 K, held it at 3200 K for 4.5 ps, cooled it to 1400 K in 9 ps and then to 100 K, and relaxed it. r²SCAN in our DFT code at 500 eV (PAW, Γ point, dipole correction) then relaxed it for up to 12 steps, towards 0.12 eV/Å. Atoms tagged 0 stayed where the potentials put them, and those tagged 2 moved as one body. The undoped stacks' and crystalline oxides' values were calculated beforehand in our DFT code, with the same PAW files. A threshold shift is the vacuum step of a blank, which is the same stack with a layer of HfO₂, less this stack's. The learned potential is poor for open 4f shells, so it melted Y in place of Sm, and only the DFT relaxation tells the two apart. There Sm is trivalent, with its 4f electrons held in the core, so their levels are left out of the gap.", "check_against_measurements": "This method missed its check: for six elements, differences between mean shifts were 0.32 V off, where 0.25 was allowed and predicting no change gives 0.44. That supports a large change's direction, and not its size. The other quantities are unchecked. No measured shift was compared for Sm.", "limits": "There is no silicon channel, gate metal or fixed charge, and the layer was put at the interface by hand. The potentials have no explicit long-range electrostatics. PET-MAD's energies favour large dipoles more than r²SCAN's do, so it probably exaggerates differences between layers. The slab's free faces can set its gap. The melt's height is fixed by an assumed volume for each oxide, which the added thickness mostly repeats.", "note": "This is one small glass. Its step scatters from glass to glass by 0.6 to 1.2 V, depending on the layer, so only the mean of many is a prediction. A state's shares are as our DFT code divides it among the atoms, and another division would give other shares.", "caution": "Some of these results are doubtful; see the notes after them.", "zero_of_the_shifts": "The blank only adds HfO₂ to HfO₂, which should shift nothing, yet its vacuum step lies 0.26 ± 0.05 V from that of the stack with no layer, for an unknown cause. So the zero of these shifts is unsure by about that much, and those from the blank were mostly more negative than the measured ones.", "threshold_shift_of_all_cells_V": {"mean": -0.546, "standard_error": 0.072, "cells": 128, "mean_from_the_stack_with_no_layer": -0.282}, "r2SCAN": {"vacuum_step_hafnia_less_silica_eV": -1.559, "slab_gap_eV": 4.167, "highest_filled_state_shares": {"Si": 0.01, "O": 0.93, "Hf": 0.01, "La": 0.03, "Sm": 0.02}, "lowest_empty_state_shares": {"Si": 0.0, "O": 0.4, "Hf": 0.6, "La": 0.0, "Sm": 0.0}, "threshold_shift_V": -0.057, "largest_force_left_eV_per_angstrom": 0.153, "dopants": {"La": {"effective_coordination_number": 5.31, "oxygen_bond_angstrom": 2.434, "share_of_its_oxygens_on_Si": 0.47, "share_of_its_oxygens_on_Hf": 0.41}, "Sm": {"effective_coordination_number": 5.29, "oxygen_bond_angstrom": 2.31, "share_of_its_oxygens_on_Si": 0.56, "share_of_its_oxygens_on_Hf": 0.33}}, "Si_O_Si_bridges": 41, "oxygens_on_one_Si": 14, "O_O_bonds": 0}, "structure_from_the_learned_potentials": {"cell_angstrom": [10.5, 10.5, 29.0], "elements": "Si O Si O O O O O O Si O O O O Si Si O Si O Si O O O O Si O Si Si O O Si O O Si Si Si O O O Si O Si O O O Si Si Si Si O O O O O O O O O O O Si Si O O Si O O Si O O O O Hf O O O O O O O O O O O Hf Hf Hf O Hf O O O O O Hf Hf O O Hf O Hf O O O Hf O O O O Hf Hf O O Hf O O O O Hf Hf O O Hf Hf O O Hf O O Hf O O O Hf Hf O O O Hf O Hf O Hf O La O O O O O O La Sm O Sm O O Sm O O La La Sm O", "tags": "11101010110010101110000110000110000010011010110111100110111000100001110011112122211211121222111221212222121122212221211121121112211112211221222211111111111111111111", "positions_angstrom": [[6.136, 9.76, 10.636], [10.341, 1.039, 10.103], [1.48, 7.991, 13.302], [9.895, 1.526, 6.036], [5.811, 2.389, 12.258], [2.95, 8.216, 5.314], [2.416, 9.25, 13.716], [3.954, 6.67, 8.739], [9.248, 3.282, 11.096], [9.815, 1.789, 11.474], [7.539, 0.433, 5.268], [5.524, 9.154, 5.239], [9.918, 5.896, 11.002], [8.316, 4.594, 7.68], [6.079, 1.878, 16.655], [4.426, 3.384, 8.562], [3.324, 1.6, 12.13], [7.024, 5.218, 8.531], [1.859, 2.614, 10.257], [0.412, 2.685, 6.579], [1.203, 8.597, 7.226], [1.874, 0.763, 8.204], [1.94, 2.366, 6.163], [6.439, 6.736, 8.148], [8.787, 4.555, 14.195], [10.326, 4.081, 6.014], [7.068, 9.426, 5.709], [8.041, 10.284, 8.309], [0.317, 2.795, 8.208], [5.49, 8.495, 9.859], [2.034, 2.597, 11.881], [9.375, 7.399, 7.26], [2.1, 6.208, 6.809], [9.219, 7.242, 5.642], [4.06, 9.236, 5.969], [2.875, 1.327, 7.014], [8.737, 0.858, 12.185], [3.12, 4.274, 8.234], [8.546, 5.795, 5.317], [8.709, 4.819, 11.202], [6.512, 9.507, 12.172], [1.636, 7.568, 6.036], [10.237, 5.197, 14.463], [5.764, 4.244, 8.209], [7.553, 5.143, 10.087], [4.715, 1.871, 11.252], [8.265, 1.59, 6.145], [5.12, 7.744, 8.484], [0.624, 6.843, 10.466], [4.495, 2.998, 10.115], [7.56, 10.078, 9.823], [0.289, 7.352, 5.109], [3.415, 0.221, 5.97], [8.165, 5.032, 12.741], [1.418, 7.513, 11.719], [9.588, 9.929, 7.973], [7.745, 7.771, 14.418], [5.117, 0.502, 10.476], [6.017, 8.794, 18.294], [7.849, 1.303, 7.724], [10.303, 8.498, 8.023], [2.657, 5.803, 8.283], [1.545, 6.002, 9.443], [7.112, 9.356, 7.341], [8.732, 4.411, 6.136], [4.313, 8.902, 7.52], [8.168, 8.371, 5.108], [0.999, 1.742, 9.204], [0.65, 1.888, 12.434], [10.466, 8.061, 9.582], [4.19, 2.051, 7.66], [7.878, 3.098, 5.643], [4.193, 9.776, 18.561], [9.922, 8.729, 18.973], [9.466, 0.714, 18.201], [4.386, 3.175, 19.566], [0.744, 4.212, 23.891], [7.612, 3.112, 19.295], [4.246, 4.212, 23.891], [0.746, 9.461, 23.892], [9.498, 1.803, 21.882], [4.343, 0.638, 20.199], [2.396, 3.927, 18.299], [7.746, 9.46, 23.891], [7.974, 9.675, 18.682], [4.255, 4.746, 17.854], [5.974, 7.071, 19.676], [4.247, 9.461, 23.891], [2.777, 7.141, 19.809], [5.997, 9.778, 22.072], [5.994, 1.805, 21.882], [9.497, 9.778, 22.071], [3.791, 6.728, 18.093], [8.248, 8.899, 16.897], [0.542, 4.764, 18.321], [2.495, 8.31, 23.462], [4.243, 7.02, 23.829], [1.071, 6.152, 16.969], [9.497, 3.061, 23.464], [0.608, 3.269, 19.913], [4.246, 5.646, 22.361], [7.748, 4.211, 23.892], [7.748, 7.019, 23.832], [4.248, 1.771, 23.838], [9.266, 6.988, 19.815], [2.496, 4.53, 22.073], [4.317, 8.41, 20.117], [0.86, 10.124, 16.381], [9.497, 4.525, 22.069], [5.996, 3.06, 23.465], [9.497, 8.31, 23.463], [7.728, 0.676, 20.202], [0.746, 7.019, 23.836], [4.248, 0.399, 22.366], [2.49, 7.056, 21.878], [4.279, 5.798, 20.271], [0.747, 1.77, 23.837], [1.478, 2.392, 15.341], [7.707, 4.301, 17.487], [0.83, 10.13, 18.369], [2.498, 1.808, 21.883], [5.585, 3.358, 17.106], [9.445, 2.109, 19.671], [2.496, 3.062, 23.466], [0.748, 0.732, 20.166], [0.771, 6.125, 19.99], [2.485, 2.276, 19.711], [5.998, 4.528, 22.073], [5.997, 7.054, 21.88], [5.952, 2.001, 19.827], [7.665, 5.844, 20.328], [2.598, 0.89, 18.254], [5.46, 1.175, 15.345], [7.748, 0.396, 22.364], [0.746, 5.648, 22.362], [8.084, 10.484, 14.628], [8.841, 2.948, 14.15], [7.746, 1.769, 23.834], [0.748, 0.398, 22.365], [6.222, 5.629, 18.144], [7.748, 5.645, 22.362], [9.5, 7.053, 21.88], [5.996, 8.311, 23.461], [2.497, 9.782, 22.074], [2.818, 0.526, 15.054], [7.683, 8.271, 20.048], [3.958, 9.336, 16.526], [2.023, 6.777, 14.257], [9.701, 3.366, 17.724], [5.885, 0.883, 17.987], [7.631, 2.277, 16.477], [6.414, 9.087, 15.599], [2.803, 7.334, 16.248], [9.126, 5.842, 18.121], [1.857, 4.516, 14.628], [7.968, 5.009, 15.578], [2.267, 3.973, 12.626], [8.561, 9.177, 12.909], [10.436, 8.33, 13.735], [2.264, 8.739, 18.647], [9.542, 7.227, 15.739], [9.855, 1.488, 15.805], [7.171, 1.671, 13.614], [3.59, 5.183, 16.029]]}, "structure_after_r2SCAN": {"cell_angstrom": [10.5, 10.5, 29.0], "elements": "Si O Si O O O O O O Si O O O O Si Si O Si O Si O O O O Si O Si Si O O Si O O Si Si Si O O O Si O Si O O O Si Si Si Si O O O O O O O O O O O Si Si O O Si O O Si O O O O Hf O O O O O O O O O O O Hf Hf Hf O Hf O O O O O Hf Hf O O Hf O Hf O O O Hf O O O O Hf Hf O O Hf O O O O Hf Hf O O Hf Hf O O Hf O O Hf O O O Hf Hf O O O Hf O Hf O Hf O La O O O O O O La Sm O Sm O O Sm O O La La Sm O", "tags": "11101010110010101110000110000110000010011010110111100110111000100001110011112122211211121222111221212222121122212221211121121112211112211221222211111111111111111111", "positions_angstrom": [[6.133, 9.724, 10.656], [10.333, 1.023, 10.032], [1.782, 8.115, 13.04], [9.895, 1.526, 6.036], [5.644, 2.482, 12.366], [2.95, 8.216, 5.314], [3.019, 9.067, 13.481], [3.954, 6.67, 8.739], [9.442, 3.461, 10.83], [9.801, 1.946, 11.292], [7.539, 0.433, 5.268], [5.524, 9.154, 5.239], [9.928, 6.067, 11.059], [8.316, 4.594, 7.68], [6.321, 1.66, 16.426], [4.426, 3.384, 8.562], [3.262, 1.55, 12.092], [7.016, 5.24, 8.496], [1.883, 2.588, 10.198], [0.412, 2.685, 6.579], [1.203, 8.597, 7.226], [1.874, 0.763, 8.204], [1.94, 2.366, 6.163], [6.421, 6.75, 8.096], [8.907, 4.595, 14.061], [10.326, 4.081, 6.014], [7.068, 9.426, 5.709], [8.041, 10.284, 8.309], [0.317, 2.795, 8.208], [5.465, 8.496, 9.849], [2.005, 2.581, 11.816], [9.375, 7.399, 7.26], [2.1, 6.208, 6.809], [9.219, 7.242, 5.642], [4.06, 9.236, 5.969], [2.875, 1.327, 7.014], [8.553, 1.152, 11.842], [3.12, 4.274, 8.234], [8.546, 5.795, 5.317], [8.767, 4.916, 11.102], [6.564, 9.397, 12.164], [1.636, 7.568, 6.036], [10.258, 5.398, 14.318], [5.764, 4.244, 8.209], [7.581, 5.257, 10.037], [4.687, 1.884, 11.28], [8.265, 1.59, 6.145], [5.111, 7.745, 8.469], [0.68, 6.877, 10.418], [4.505, 2.977, 10.108], [7.586, 9.996, 9.837], [0.289, 7.352, 5.109], [3.415, 0.221, 5.97], [8.16, 4.901, 12.616], [1.677, 7.528, 11.506], [9.588, 9.929, 7.973], [8.28, 7.798, 13.839], [5.177, 0.511, 10.557], [6.226, 8.578, 18.033], [7.849, 1.303, 7.724], [10.303, 8.498, 8.023], [2.657, 5.803, 8.283], [1.473, 5.971, 9.364], [7.112, 9.356, 7.341], [8.732, 4.411, 6.136], [4.313, 8.902, 7.52], [8.168, 8.371, 5.108], [1.006, 1.731, 9.168], [0.593, 1.885, 12.317], [10.468, 8.117, 9.598], [4.19, 2.051, 7.66], [7.878, 3.098, 5.643], [4.454, 9.59, 18.266], [10.125, 8.501, 18.457], [9.726, 0.528, 17.824], [4.58, 3.002, 19.322], [0.982, 4.023, 23.534], [7.859, 2.926, 18.997], [4.483, 4.024, 23.534], [0.983, 9.273, 23.534], [9.735, 1.614, 21.525], [4.573, 0.468, 19.85], [2.636, 3.725, 17.924], [7.983, 9.272, 23.534], [8.126, 9.512, 18.274], [4.473, 4.595, 17.491], [6.195, 6.896, 19.337], [4.484, 9.272, 23.534], [3.013, 6.95, 19.462], [6.234, 9.59, 21.714], [6.232, 1.616, 21.525], [9.734, 9.589, 21.714], [4.091, 6.582, 17.784], [8.341, 8.921, 16.409], [0.771, 4.58, 18.011], [2.733, 8.122, 23.105], [4.48, 6.832, 23.472], [1.355, 5.944, 16.68], [9.734, 2.872, 23.107], [0.854, 3.06, 19.578], [4.484, 5.457, 22.004], [7.986, 4.023, 23.535], [7.986, 6.831, 23.475], [4.485, 1.582, 23.481], [9.501, 6.823, 19.45], [2.733, 4.341, 21.716], [4.51, 8.232, 19.827], [1.117, 9.764, 16.03], [9.734, 4.336, 21.712], [6.234, 2.872, 23.108], [9.734, 8.121, 23.105], [7.988, 0.48, 19.85], [0.984, 6.83, 23.478], [4.485, 0.21, 22.009], [2.728, 6.868, 21.52], [4.497, 5.612, 19.934], [0.984, 1.582, 23.48], [1.69, 2.21, 15.081], [7.957, 4.172, 17.228], [1.056, 9.917, 18.024], [2.735, 1.62, 21.526], [5.754, 3.083, 16.927], [9.68, 1.904, 19.31], [2.734, 2.874, 23.109], [0.978, 0.501, 19.824], [1.01, 5.94, 19.665], [2.723, 2.086, 19.353], [6.235, 4.34, 21.716], [6.234, 6.865, 21.522], [6.175, 1.871, 19.495], [7.91, 5.67, 19.977], [2.814, 0.702, 17.883], [5.658, 1.002, 15.116], [7.985, 0.207, 22.007], [0.983, 5.459, 22.004], [8.363, 10.524, 14.168], [9.259, 3.017, 14.0], [7.984, 1.581, 23.476], [0.985, 0.209, 22.008], [6.433, 5.413, 17.865], [7.986, 5.456, 22.005], [9.737, 6.865, 21.522], [6.234, 8.122, 23.104], [2.735, 9.593, 21.717], [3.146, 0.465, 14.814], [7.942, 8.098, 19.664], [4.294, 9.287, 16.226], [1.885, 6.861, 14.081], [9.935, 3.179, 17.392], [6.221, 0.648, 17.732], [7.833, 2.116, 16.12], [6.681, 8.977, 14.816], [3.074, 7.36, 15.942], [9.366, 5.64, 17.804], [1.9, 4.469, 14.552], [7.906, 4.84, 15.328], [2.241, 4.0, 12.454], [8.9, 9.346, 12.278], [10.849, 8.848, 13.327], [2.506, 8.535, 18.269], [10.006, 7.544, 15.318], [10.081, 1.264, 15.447], [7.31, 1.941, 13.56], [3.868, 5.088, 15.675]]}, "notes_on_the_results": {"known_limit": "Where our DFT code holds a lanthanide's 4f shell in the core, it uses pslibrary's PAW files with an added f projector. That projector was set by agreement with VASP, so a repeat in VASP isn't wholly independent. "}, "run_times": ["melt and quench of 2 cells with the learned potential PET-MAD, 64 runs (164 atoms): 2,513 to 6,662 s each on 4 vCPUs (AMD EPYC, Intel Xeon).", "r²SCAN relaxation in our DFT code, 128 runs (164 atoms): 166 to 1,082 s each on 16 vCPUs (AMD EPYC, Intel Xeon).", "HSE06 single point in our DFT code, 4 runs (164 atoms): 564 to 1,004 s each on 16 vCPUs (AMD EPYC, Intel Xeon)."]}